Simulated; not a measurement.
{"formula": "SrPd2Sn2", "space_group": "C2/m", "property": "relaxed structure and formation energy", "method": {"name": "r²SCAN", "program": "dft", "known_error": "On alloys and other crystals with few anions or none in our tests, it missed measured formation enthalpies by 0.05 eV per atom and volumes by 1.5% on average. Its competing phases and elements may have used any of our builds. Put on one zero, their energies agreed within 0.13 meV per atom in nine of ten, but about one magnetic run in fifty ended in another state."}, "notes": ["A learned potential took the relaxation's first steps, and DFT finished it. No distortion of lower symmetry was looked for, except any that an order of spins or orbitals brings, so the crystal may be unstable against one.", "The values with spin–orbit coupling rest on a further run, with no atom moved. All the others leave it out.", "The hull is built from a list of measured and predicted phases of these elements, in the same method. Most of those were relaxed by a learned potential and then loosely by DFT, which in a few left the potential's cell as it was.", "In our tests the cohesive energies of 22 transition metals missed by 0.4 eV per atom on average, and a compound carries its elements' errors in proportion.", "The states at the Fermi level are averaged over about 0.1 eV.", "The formation energy is relative to fcc Sr (ferromagnetic in r²SCAN, unlike the real metal; the moments lower that metal by about 8 meV per Sr atom), fcc Pd (ferromagnetic in r²SCAN, unlike the real metal; the moments lower that metal by about 10 meV per Pd atom) and grey Sn.", "r²SCAN puts grey tin, the reference for Sn, about 0.1 eV per atom too far below white tin, the metal (against the real difference in Mehl et al., arXiv:2010.07168). So a metal's formation energy can be about 0.1 eV too high for each Sn atom, as our fit to measured intermetallics also finds, with a wide scatter. That changes its energy above the hull only where elemental Sn is a competing phase."], "caution": "Some of these results are doubtful; see the notes after them.", "values": {"formation_energy_eV_per_atom": -0.736, "energy_above_hull_meV_per_atom": 11, "cohesive_energy_eV_per_atom": 4.04, "band_gap_eV": 0.0, "states_at_fermi_level_per_eV_per_atom": 0.37, "unenhanced_sommerfeld_coefficient_mJ_per_K2_per_mol_of_atoms": 0.88, "density_g_per_cm3": 7.47, "volume_Å3_per_atom": 23.91, "magnetic_order": "none", "formation_energy_with_spin_orbit_eV_per_atom": -0.732, "band_gap_with_spin_orbit_eV": 0.0, "states_at_fermi_level_with_spin_orbit_per_eV_per_atom": 0.38, "dimensions_of_bonding": 3, "is_polar": false, "nearest_neighbours_Å": {"Pd–Sn": 2.66, "Sr–Pd": 3.29}, "neighbours": {"Sr": "8 Pd (4 at 3.29 and 4 at 3.81 Å) and 10 Sn at 3.50 to 3.85 Å", "Pd": "4 Sn (2 at 2.66 and 2 at 2.70 Å), 1 Pd at 2.92 Å and 4 Sr (2 at 3.29 and 2 at 3.81 Å) [2 more Pd at 3.31 Å]", "Sn": "4 Pd (2 at 2.66 and 2 at 2.70 Å), 1 Sn at 3.02 Å and 5 Sr at 3.50 to 3.85 Å [1 more Sn at 3.41 Å]"}, "lowest_mixture_of_other_formulas": [{"formula": "Sr2Pd3Sn5", "space_group": "Ibam", "share_of_atoms": 0.5, "formation_energy_eV_per_atom": -0.682, "structure_is_from": "OQMD"}, {"formula": "SrPd4Sn2", "space_group": "I4/mcm", "share_of_atoms": 0.35, "formation_energy_eV_per_atom": -0.678, "structure_is_by_analogy": true}, {"formula": "SrPdSn", "space_group": "P2_1/c", "share_of_atoms": 0.15, "formation_energy_eV_per_atom": -0.808, "structure_is_from": "Alexandria"}], "energy_above_that_mixture_meV_per_atom": -36}, "structure": {"cell": {"a": 6.489, "b": 7.091, "c": 5.896, "beta": 118.18}, "sites": [["Sr", "2a", 0, 0, 0], ["Pd", "4h", 0, 0.2055, 0.5], ["Sn", "4i", 0.388, 0, 0.71]], "relaxed_in": "r²SCAN", "before_relaxation": {"source": "a calculated one from the Alexandria database", "space_group": "C2/m", "cell": {"a": 6.51, "b": 7.173, "c": 5.941, "beta": 118.31}, "sites": [["Sr", "2a", 0, 0, 0], ["Pd", "4h", 0, 0.2055, 0.5], ["Sn", "4i", 0.3904, 0, 0.7111]]}}, "notes_on_the_results": {"notes": ["The crystal lies 11 meV per atom above another structure of this formula, one from OQMD in space group P2_1/m. That structure has a formation energy of −0.747 eV per atom and 23.3 Å³ per atom, and is listed with 10 atoms in its primitive cell. On its own mesh of k-points, that structure's gap is zero in r²SCAN.", "No lower state came from starting with parallel spins."]}, "run_times": {"relaxation_and_ground_state": ["The learned potential PET-MAD, first guess at the structure, which DFT may not use (5 atoms): 10 s on 4 vCPUs (AMD EPYC).", "r²SCAN single point, 5 runs (5 atoms): from 6 s (100 k-points, spin-polarised) to 33 s (288 k-points, spin-polarised, light settings) on 4 vCPUs, summing to 96 s.", "r²SCAN relaxation, 2 runs (5 atoms, 5 steps): 8 s (360 k-points) and 10 s (800 k-points) on 16 vCPUs (AMD EPYC).", "r²SCAN single point with band energies (5 atoms, 360 k-points, bands at 521 k-points): 18 s on 16 vCPUs (Intel Xeon).", "r²SCAN single point with density of states (5 atoms, 180 k-points, 1,440-point k-mesh for the density of states): 8 s on 16 vCPUs (AMD EPYC).", "r²SCAN+SOC single point with density of states (5 atoms, 180 k-points, 1,440-point k-mesh for the density of states): 20 s on 16 vCPUs (AMD EPYC).", "Together these used 24 vCPU-minutes."]}}